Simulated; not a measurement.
{"formula": "Tb2Ni3Si5", "space_group": "Ibam", "property": "Bader charges", "method": {"name": "r²SCAN, with Bader's analysis of the density", "program": "our DFT code", "known_error": "In our tests on ten compounds of lanthanides with 4f in the core, our DFT code's charge on the lanthanide was 0.03 to 0.08 e higher than VASP's, and no other element's differed by more."}, "notes": ["Sites are numbered by element in the order of the structure's list, and are given only where an element's atoms differ by 0.05 e or more.", "A Bader charge is not an oxidation state: in a salt it's usually smaller, and in an alloy it also counts how the atoms share the space.", "Our own script averages the atoms' charges, and gives any maximum of the density on a bond between two like atoms of a non-metal or metalloid to those atoms.", "Electrons between the atoms, as in an electride, count as an atom's unless the density has a maximum there.", "The remaining notes are on the crystal's structure and ground state.", "Tb is calculated as trivalent, with its 4f electrons held in the core, so their moment and levels are left out. Its PAW file is pslibrary's, regenerated with an added f projector that was set by agreement with VASP."], "values": {"mean_charges_e": {"Tb": 1.56, "Ni": -0.8, "Si": -0.14}, "charges_of_unlike_sites_e": {"Ni1": -0.48, "Ni2": -0.96, "Si1": 0.08, "Si2": -0.09, "Si3": -0.3}, "mean_basin_volumes_Å3": {"Tb": 15.6, "Ni": 14.2, "Si": 15.1}}, "structure": {"cell": {"a": 9.538, "b": 11.087, "c": 5.636}, "sites": [["Tb", "8j", 0.237, 0.3693, 0], ["Ni", "4a", 0, 0, 0.25], ["Ni", "8j", 0.1129, 0.6335, 0], ["Si", "4b", 0.5, 0, 0.25], ["Si", "8g", 0, 0.2356, 0.25], ["Si", "8j", 0.1503, 0.1079, 0]], "relaxed_in": "r²SCAN", "starting_structure": "a calculated one from the Materials Project"}, "ground_state": {"method": "r²SCAN", "program": "our DFT code", "energy_above_hull_meV_per_atom": 0, "magnetic_order_without_4f_moments": "none"}, "run_times": {"this_property": ["Our DFT code, r²SCAN single point with Bader charges (20 atoms, 360 k-points): 33 s on 16 vCPUs (AMD EPYC)."]}}